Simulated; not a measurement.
{"formula": "ThSi", "space_group": "Pnma", "property": "relaxed structure and ground state", "method": {"name": "OFR2", "program": "VASP 6.6.1", "in_general": "The crystal is relaxed with density functional theory in VASP, a plane-wave PAW code, using OFR2, a meta-GGA functional that takes the density's Laplacian in place of the orbitals' kinetic energy, with spin. DFT starts from a learned potential's guess (PET-MAD or PET-OMat) where that lies near the starting structure, and from the starting structure too where the guess goes far. A few collinear magnetic orders are tried wherever a moment survives, and the relaxation keeps the starting symmetry unless such an order lowers it. All this is at 0 K, for perfectly ordered crystals, without zero-point energy, spin–orbit coupling, a Hubbard U or long-range dispersion forces. VASP gives the energies, forces and stresses, and our own optimiser moves the atoms and the cell, with the stress corrected for the finite cutoff. In our tests 14 of 17 magnets with up to four atoms gave a result, for 4 to 38 core-hours each, and most larger ones hadn't after three hours on 16 CPUs. Its stress missed its energy's slope by enough to move the volumes of elemental H, Mn and Fe by 4 to 5%, and its forces on Zr were noisy by up to 0.08 eV/Å. Two elements that it doesn't take here converged in it to energies that seem too low by over 0.1 eV per atom, and a compound could do the same.", "caveats": ["In our tests this functional took one or more elements, which it isn't run on, to energies that seem too low by over 0.1 eV per atom. A compound could do the same."]}, "notes": ["Thorium has no stable isotope, so this crystal is radioactive."], "structure": {"cell": {"a": 7.91, "b": 4.116, "c": 5.861}, "sites": [["Th", "4c", 0.1805, 0.25, 0.1239], ["Si", "4c", 0.0382, 0.25, 0.6288]], "relaxed_in": "OFR2", "starting_structure": "a measured one from the Crystallography Open Database", "before_relaxation": {"space_group": "Pnma", "cell": {"a": 7.88, "b": 4.15, "c": 5.89}, "sites": [["Th", "4c", 0.18, 0.25, 0.13], ["Si", "4c", 0.03, 0.25, 0.61]]}}, "values": {"volume_Å3_per_atom": 23.85, "density_g_per_cm3": 9.05, "formation_energy_eV_per_atom": -0.682, "band_gap_eV": 0.0, "magnetic_order": "none"}, "measured": ["Measured at an unlisted temperature: a = 7.880 Å, b = 4.150 Å and c = 5.890 Å (Jacobson et al., Journal of the American Chemical Society 78, 4850, 1956; COD 4124657). The relaxed volume is 0.9% smaller. In the measured cell, the relaxed fractional coordinates put every atom within 0.13 Å of its measured place. One Si atom's 2 nearest Si in the measured crystal lie at a mean of 2.49 Å, and in the relaxed one the same atoms lie at a mean of 2.62 Å. Either the calculation or the measurement may be at fault, since published coordinates are often much less sure than the cell."], "notes_on_the_results": {"notes": ["Relaxed ThSi: space group Pnma, 8 atoms in the primitive cell, 23.85 Å³ per atom, 9.05 g/cm³", "Neighbours: Th has 7 Si at 3.03 to 3.19 Å and 6 Th (4 at 3.75 and 2 at 3.81 Å). Si has 2 Si at 2.62 Å (103° apart) and 7 Th at 3.03 to 3.19 Å.", "Formation energy: −0.682 eV per atom, from fcc Th (space group Fm-3m) and Si (space group Fd-3m).", "Magnetism: no moments. No lower state came from starting with parallel spins.", "Band gap (OFR2): none, so it is a metal. The density of states at the Fermi level, averaged over about 0.1 eV, is 0.61 per eV per atom."]}, "run_times": {"this_calculation": ["VASP, OFR2 single point, 3 runs (8 atoms, light settings): from 2.5 min (120 k-points) to 5.9 min (120 k-points, spin-polarised) on 4 vCPUs (AMD EPYC), summing to 11 min.", "VASP, OFR2 single point (8 atoms, 240 k-points): 4.7 min on 16 vCPUs (AMD EPYC).", "The learned potential PET-OMat, finite-difference Hessian to precondition DFT's relaxation (8 atoms): 9 s on 4 vCPUs (Intel Xeon).", "VASP, OFR2 relaxation (8 atoms, 108 k-points, 5 steps): 8.3 min on 16 vCPUs (AMD EPYC).", "VASP, OFR2 single point with band energies (8 atoms, 240 k-points, bands at 138 k-points): 3.0 min on 16 vCPUs (AMD EPYC).", "Together these used 5.0 vCPU-hours."]}}